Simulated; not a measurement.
{"formula": "CaPuTi2O6", "space_group": "Pc", "property": "magnetic ordering temperature, exchange couplings and magnons", "method": {"name": "r²SCAN+U (U = 1 eV on Pu and 1.4 eV on Ti) fit to collinear orders' energies, with a classical Monte Carlo", "program": "The DFT code and UppASD 6.0.2", "known_error": "On oxides and fluorides with a U it was mostly too low, and came within a quarter of the measured ordering temperature for 7 of 9 in our first test but only 1 of 11 in a second, where it gave 0.1 to 2 times the measured one, and it was far too high for a ferromagnetic iodide."}, "notes": ["The couplings are from the energies of collinear orders, with the relaxed crystal held. 22 runs were made, in cells of up to 80 atoms. The k-meshes have 27 to 45 points.", "The Curie–Weiss temperature is much rougher than an ordering temperature, and can have the wrong sign where couplings compete.", "With a U the couplings and magnons may still be too strong. Classical spins order too low, which can hide that in the temperature.", "An element's sites are numbered as they come in the structure.", "The remaining notes are on the crystal's structure and ground state.", "In our tests on oxides, the gap in r²SCAN with a U missed measured ones by 0.5 eV on average, and was about as often too wide as too narrow.", "r²SCAN+U can choose the wrong magnetic order, or give one to a crystal that really has none.", "With a U, an order of the d orbitals can distort a crystal far more than it really does."], "caution": "The crystal's structure or ground state is in some doubt; see the notes after the results.", "values": {"neel_temperature_K": null}, "structure": {"cell": {"a": 5.466, "b": 5.518, "c": 9.445, "beta": 124.78}, "sites": [["Ca", "2a", 0, 0.2009, 0], ["Pu", "2a", 0.486, 0.2934, 0.4981], ["Ti", "2a", 0.2433, 0.2484, 0.7504], ["Ti", "2a", 0.7409, 0.2507, 0.2488], ["O", "2a", 0.089, 0.0441, 0.2925], ["O", "2a", 0.3962, 0.4599, 0.2087], ["O", "2a", 0.4947, 0.0464, 0.7061], ["O", "2a", 0.5674, 0.264, 0.9943], ["O", "2a", 0.9158, 0.2245, 0.5053], ["O", "2a", 0.9888, 0.4539, 0.7926]], "relaxed_in": "r²SCAN+U (U = 1 eV on Pu and 1.4 eV on Ti)", "starting_structure": "a guess, made by putting other elements into another crystal's structure, and relaxing or resizing it with learned potentials"}, "ground_state": {"method": "r²SCAN+U", "program": "dft", "energy_above_hull_meV_per_atom": 0, "magnetic_order": "antiferromagnetic"}, "notes_on_the_results": {"notes": ["Because of the f moments of Pu, none of the figures below is given as a value.", "They are fitted to E = −Σ J e·e over pairs of unit vectors, so a positive J favours parallel spins. There are 16 couplings, out to 5.8 Å, which take in those of longer bonds. Of the couplings, 7 are too small to tell from none, and taken as none. The fit misses the energies by 0.44 meV per spin, where those energies span 26 meV per spin. With only 7 of the couplings it misses by 0.99, so the others may be standing in for something else, and the results are rough. The spins are Pu 5.0 and Ti2 1.0 μB, by the orders' net moments. Spin–orbit coupling is left out, and the functional describes the f moments of Pu badly, so what follows may be far from the truth.", "The chief couplings in meV, each with the first atom's number of such neighbours and how their spins lie: Pu–Ti2 −17.5 (1 at 3.18 Å, opposed), +4.0 (1 at 3.36 Å, parallel), −3.0 (1 at 3.36 Å, opposed), +1.2 (1 at 3.58 Å, parallel); Ti2–Ti2 +0.7 (2 at 5.47 Å, parallel), +1.0 (2 at 5.51 Å, opposed), +0.8 (2 at 5.51 Å, parallel); Pu–Pu +0.6 (2 at 5.47 Å, opposed), +0.49 (2 at 5.73 Å, opposed).", "All of one atom's couplings add up to: Pu +23.4, Ti2 +26.6 meV. In such a sum each counts as positive where it favours this order. In the model, parallel spins lie 18 meV per spin above this order, with the structure held.", "In the model this order is stable against every small turn, so no spiral, canting or other order lies lower.", "In a classical Monte Carlo (UppASD) it orders at 34 K, against 97 K in mean field. The Curie–Weiss temperature is −14 K for these classical spins.", "Magnons, by UppASD's linear spin-wave theory without anisotropy: their band is 57 meV wide, and long waves travel at 1.9 km/s in the fastest direction and 1.3 in the slowest.", "With the same couplings, quantum spins that all had one S would have mean-field and Curie–Weiss temperatures (S + 1)/S times as large as these classical ones. But the model's moments differ in size, and if the real spins do too, no such factor holds.", "The remaining notes are on the crystal's structure and ground state.", "The crystal's relaxation began in space group Pmn2_1 with 20 atoms in the primitive cell, and didn't keep that symmetry.", "The ground state's moments on plutonium are the spins alone, without the orbital moments that spin–orbit coupling brings. The real moments on plutonium, and their order, may be quite different, or they may vanish.", "The ground state's band edges weren't searched for again with spin–orbit coupling, so its gap with that may be too wide."]}, "run_times": {"this_property": ["r²SCAN+U single point, 22 runs (spin-polarised): from 71 s (40 atoms, 45 k-points) to 12 min (80 atoms, 3×3×3 k-mesh) on 16 vCPUs (AMD EPYC), summing to 95 min.", "UppASD, classical Heisenberg Monte Carlo temperature scan with the model's ground state and spin waves (8 spins and 36 couplings per cell, supercells of some thousands of spins): 28 s on 16 vCPUs (AMD EPYC).", "Together these used 25 vCPU-hours."]}}